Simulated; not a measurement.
{"formula": "KAu4Sn2", "space_group": "I-4c2", "property": "Mössbauer parameters", "of": {"nucleus": "197Au"}, "method": {"name": "r²SCAN", "program": "dft", "known_error": "Those of linear gold(I) were 11 to 38% too small, and those of square-planar gold(III) up to 1.9 mm/s off, most of all where the measured one is near zero."}, "notes": ["Spin–orbit coupling is left out, which can move the gradients at and beside Au and Sn. In our tests it moved some heavy elements' by next to nothing, and Bi's in Bi₂Se₃ by over half."], "structure": {"cell": {"a": 8.979, "c": 8.21}, "sites": [["K", "4a", 0, 0, 0.25], ["Au", "16i", 0.1411, 0.3395, 0.1659], ["Sn", "8h", 0.1436, 0.6436, 0]], "relaxed_in": "r²SCAN", "starting_structure": "a measured one from the Crystallography Open Database"}, "values": {"sites": {"Au": {"isomer_shift_mm_per_s": null, "quadrupole_splitting_mm_per_s": -1.81, "Vzz_1e21_V_per_m2": -15.5, "asymmetry": 0.8, "Vzz_axis": "at 16° to its shortest bond (to Au)"}}}, "ground_state": {"method": "r²SCAN", "program": "dft", "energy_above_hull_meV_per_atom": 23, "magnetic_order": "none"}, "notes_on_the_results": {"notes": ["The parameters are for atoms at rest. Velocities are for the γ ray of 77.3 keV. The splitting has the sign of eQVzz, for the ground level's tabulated quadrupole moment Q of +547 mb (Stone, IAEA, INDC(NDS)-0833, 2021).", "At Au the isomer shift comes out as +1.68 mm/s.", "By Löwdin's projections in the DFT code, Au's d orbitals hold 9.72 electrons, and dxy + dx²−y² − (dxz + dyz)/2 − dz² is +0.07, with z along the axis of Vzz. These counts move charge from anions to cations, so they compare only between sites with like neighbours, and to about 0.03 electron. A positive imbalance makes Vzz more positive, but uneven p orbitals, which aren't counted, often outweigh it.", "The isomer shift is against a source in Pt, from the density at the nucleus by a straight line that is fitted to the measured shifts of 12 sites. It misses those by nearly a fifth of their range, so the shift isn't given as a value."]}, "run_times": {"this_property": ["r²SCAN single point with electric field gradients (14 atoms, 576 k-points): 1.7 min on 4 vCPUs (Intel Xeon).", "r²SCAN single point with electric field gradients on a coarser k-mesh as a check (14 atoms, 256 k-points): 63 s on 4 vCPUs (Intel Xeon).", "r²SCAN single point (14 atoms, 256 k-points): 71 s on 4 vCPUs (AMD EPYC).", "Together these used 16 vCPU-minutes."]}}